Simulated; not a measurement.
{"formula": "MnF2", "space_group": "P4_2/mnm", "property": "the elastic constants, and the bulk, shear and Young's moduli", "method": {"name": "small strains, starting from the crystal as relaxed in LDA", "program": "our DFT code", "run_in": "LDA", "as_run": ["Our DFT code strained the relaxed crystal, in LDA."], "in_general": "The cell is strained slightly along each independent direction, its atoms are relaxed, and the elastic constants are read from the stresses, in the ground state's own method and magnetic order. The moduli are Hill's means for a dense polycrystal at 0 K. They say how a perfect crystal gives at first, and nothing of when it yields or breaks. Our DFT code, VASP or ABINIT gives the forces and stresses, and our own scripts fit the constants to them. Outside our DFT code they also relax the atoms, and they correct VASP's stress for its cutoff."}, "notes": ["Our DFT code strained the relaxed crystal, in LDA."], "caution": "Some of these results are doubtful; see the notes after them.", "structure": {"cell": {"a": 4.766, "c": 3.216}, "sites": [["Mn", "2a", 0, 0, 0], ["F", "4f", 0.3021, 0.3021, 0]], "relaxed_in": "LDA", "starting_structure": "a measured one from the Crystallography Open Database"}, "values": {"bulk_modulus_in_GPa": 108, "shear_modulus_in_GPa": 27, "Young's_modulus_in_GPa": 76}, "notes_on_the_results": {"notes": ["Elastic constants in GPa (atoms relaxed under strains of about 1%, x along a and y in the plane of a and b): C₁₁ = 119, C₁₂ = 103, C₁₃ = 90.7, C₃₃ = 176, C₄₄ = 26.2, C₆₆ = 74.1.", "A polycrystal, by Hill's mean: bulk modulus 108 GPa, shear modulus 27.3 GPa, Young's modulus 75.6 GPa, Poisson's ratio 0.38. The crystal is so anisotropic that the mean is only a rough guide, since Reuss's and Voigt's bounds put the shear modulus between 20.6 and 34.0 GPa."]}, "run_times": {"this_calculation": ["Our DFT code, LDA relaxation in a fixed cell for the elastic constants, 2 runs (6 atoms, 250 k-points, spin-polarised): 20 s (6 steps) and 24 s (3 steps) on 16 vCPUs (Intel Xeon).", "Our DFT code, LDA relaxation in a fixed cell for the elastic constants, 3 runs (6 atoms, 250 k-points, spin-polarised): from 8 s (1 step) to 20 s (3 steps) on 4 vCPUs (Intel Xeon), summing to 42 s.", "Together these used 15 vCPU-minutes."]}}